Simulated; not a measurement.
{"formula": "Hf6MnSn2", "space_group": "P-62m", "property": "relaxed structure and formation energy", "method": {"name": "r²SCAN", "program": "dft", "known_error": "On magnetic metals in our tests, it missed measured formation enthalpies by 0.08 eV per atom and volumes by 2% on average. Its competing phases and elements may have used any of our builds. Put on one zero, their energies agreed within 0.13 meV per atom in nine of ten, but about one magnetic run in fifty ended in another state."}, "notes": ["A learned potential took the relaxation's first steps, and DFT finished it. No distortion of lower symmetry was looked for, except any that an order of spins or orbitals brings, so the crystal may be unstable against one.", "The values with spin–orbit coupling rest on a further run, with no atom moved and the spins started along c. All the others leave it out.", "The hull is built from a list of measured and predicted phases of these elements, in the same method. Most of those were relaxed by a learned potential and then loosely by DFT, which in a few left the potential's cell as it was.", "In our tests the cohesive energies of 22 transition metals missed by 0.4 eV per atom on average, and a compound carries its elements' errors in proportion.", "The states at the Fermi level are averaged over about 0.1 eV.", "A label such as Hf1 counts that element's sites, in the structure's order.", "Our list of phases has no other structure of this formula, so none was compared.", "r²SCAN puts grey tin, the reference for Sn, about 0.1 eV per atom too far below white tin, the metal (against the real difference in Mehl et al., arXiv:2010.07168). So a metal's formation energy can be about 0.1 eV too high for each Sn atom, as our fit to measured intermetallics also finds, with a wide scatter. That changes its energy above the hull only where elemental Sn is a competing phase.", "r²SCAN can give a metal moments that are too large, or that the real one lacks, and can choose the wrong order."], "structure": {"cell": {"a": 7.721, "c": 3.68}, "sites": [["Hf", "3f", 0.3916, 0, 0], ["Hf", "3g", 0.7576, 0, 0.5], ["Mn", "1a", 0, 0, 0], ["Sn", "2d", "1/3", "2/3", 0.5]], "relaxed_in": "r²SCAN", "before_relaxation": {"source": "a calculated one from the Open Quantum Materials Database", "space_group": "P-62m", "cell": {"a": 7.979, "c": 3.406}, "sites": [["Hf", "3f", 0.381, 0, 0], ["Hf", "3g", 0.7571, 0, 0.5], ["Mn", "1a", 0, 0, 0], ["Sn", "2d", "1/3", "2/3", 0.5]]}}, "values": {"formation_energy_eV_per_atom": -0.298, "energy_above_hull_meV_per_atom": 5, "cohesive_energy_eV_per_atom": 5.62, "band_gap_eV": 0.0, "states_at_fermi_level_per_eV_per_atom": 0.63, "unenhanced_sommerfeld_coefficient_mJ_per_K2_per_mol_of_atoms": 1.49, "density_g_per_cm3": 11.92, "volume_Å3_per_atom": 21.11, "magnetic_order": "ferromagnetic", "kind_of_order_is_decided_in_this_method": true, "net_moment_μB_per_formula_unit": 2.69, "formation_energy_with_spin_orbit_eV_per_atom": -0.301, "band_gap_with_spin_orbit_eV": 0.0, "states_at_fermi_level_with_spin_orbit_per_eV_per_atom": 0.64, "dimensions_of_bonding": 3, "is_polar": false, "nearest_neighbours_Å": {"Hf–Mn": 2.62, "Hf–Sn": 2.99}, "neighbours": {"Hf1": "4 Sn at 3.01 Å, 1 Mn at 3.02 Å and 8 Hf (4 at 3.22, 2 at 3.37 and 2 at 3.68 Å)", "Hf2": "2 Mn at 2.62 Å (89° apart), 2 Sn at 2.99 Å and 10 Hf at 3.22 to 3.68 Å", "Mn": "9 Hf (6 at 2.62 and 3 at 3.02 Å)", "Sn": "9 Hf (3 at 2.99 and 6 at 3.01 Å)"}, "shortest_distances_of_other_pairs_Å": {"Mn–Mn": 3.68, "Sn–Sn": 3.68}, "lowest_mixture_of_other_formulas": [{"formula": "Hf5MnSn2", "space_group": "I4/mcm", "share_of_atoms": 0.889, "formation_energy_eV_per_atom": -0.34, "structure_is_by_analogy": true}, {"formula": "Hf", "share_of_atoms": 0.111}], "energy_above_that_mixture_meV_per_atom": 5}, "notes_on_the_results": {"notes": ["The formation energy is relative to hcp Hf, antiferromagnetic δ-Mn (lower in r²SCAN than its usual form) and grey Sn."]}, "run_times": {"relaxation_and_ground_state": ["The learned potential PET-OMat, first guess at the structure, which DFT may not use (9 atoms): 8 s on 4 vCPUs (AMD EPYC).", "r²SCAN single point, 14 runs: from 18 s (9 atoms, 275 k-points, light settings) to 94 s (9 atoms, 672 k-points, spin-polarised) on 4 vCPUs (AMD EPYC), summing to 9.8 min.", "r²SCAN single point, 15 runs (spin-polarised): from 22 s (18 atoms, 150 k-points, light settings) to 4.0 min (36 atoms, 144 k-points, light settings) on 16 vCPUs (AMD EPYC), summing to 19 min.", "r²SCAN relaxation, 7 runs (spin-polarised): from 19 s (9 atoms, 250 k-points, 4 steps) to 2.5 min (18 atoms, 96 k-points, 11 steps) on 16 vCPUs (AMD EPYC), summing to 8.3 min.", "r²SCAN single point with band energies (9 atoms, 672 k-points, bands at 132 k-points, spin-polarised): 49 s on 16 vCPUs (AMD EPYC).", "r²SCAN single point with density of states (9 atoms, 128 k-points, 1,024-point k-mesh for the density of states, spin-polarised): 22 s on 16 vCPUs (AMD EPYC).", "r²SCAN+SOC single point with density of states (9 atoms, 128 k-points, 1,024-point k-mesh for the density of states): 55 s on 16 vCPUs (AMD EPYC).", "Together these used 8.6 vCPU-hours."]}}